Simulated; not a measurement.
{"formula": "HfTiO4", "space_group": "I4_1/a", "property": "point defect", "of": {"defect": "Hf on Ti's site"}, "method": {"name": "r²SCAN supercell at one k-point, searched from several starting structures in PBEsol, relaxed in VASP, given its energies by single points in our DFT code, corrected for its size, and set against HSE06's band edges", "program": "VASP 6.6.1 for the supercells' structures, with our DFT code for their energies, our DFT code for the band edges and the permittivity, and pydefect 0.10.1 for the correction", "known_error": "This sort of defect wasn't checked systematically, but donors' levels deeper than 0.1 eV were 0.4 eV from measured ones on average, and anion vacancies' 0.6 eV; formation energies were 0.5 eV off for Schottky and Frenkel pairs, nearly all in halides, and a like calculation of neutral oxygen vacancies was 0.8 eV off. All those tests but the oxygen vacancies' had VASP's energies for the supercells, and not our DFT code's. The cells weren't relaxed again in our DFT code, which would usually change the energies only slightly."}, "notes": ["Charges from +2 to −2 were calculated, in a supercell of 96 atoms whose images lie 9.9 Å apart. There, at one mean-value k-point, away from Γ, VASP relaxed 16 defect structures with PBEsol, and then, with r²SCAN, the best at each charge that the defect held. A relaxation stops, often at its first step in the second functional, once it is predicted to gain under 4 meV more in the first or 8 meV in the second, and that gain is counted. One that runs out of steps may have up to 50 meV left. The size correction (after Kumagai and Oba) uses a static permittivity of 16 to 34 by axis.", "Where Hf has a partly filled d or f shell, its levels are less sure, since r²SCAN misplaces such a shell.", "The remaining notes are on the crystal's structure and ground state.", "In a wide-gap oxide of Ti, V, Nb, Ta, Mo or W, the gap in r²SCAN is typically 0 to 15% below the measured edge of absorption, by our tests."], "caution": "Some of these results are doubtful; see the notes after them.", "structure": {"origin_choice": 2, "cell": {"a": 4.944, "c": 10.421}, "sites": [["Hf", "4a", 0, 0.25, 0.125], ["Ti", "4b", 0, 0.25, 0.625], ["O", "16f", 0.1862, 0.0172, 0.2885]], "relaxed_in": "r²SCAN", "starting_structure": "a calculated one from the Alexandria database"}, "values": {"host_band_gap_eV": 4.97, "stable_charges": [2, 0], "transition_levels": [{"charges": "+2/0", "above_valence_band_eV": 0.53, "below_conduction_band_eV": 4.44}], "formation_energy_with_fermi_level_at_valence_band_top_eV": {"+2": null, "0": 0.18}, "formation_energy_with_fermi_level_in_mid_gap_eV": 0.18, "growth_for_these_energies": {"favours_the_defect": "most", "chemical_potentials_from_elements_at_0_K_eV": {"Hf": -9.21, "Ti": -7.78}, "in_equilibrium_with": ["the phases into which the crystal would decompose, in its place", "solid HfO₂ from the Materials Project", "solid TiO₂ from the Materials Project"]}}, "ground_state": {"method": "r²SCAN", "program": "our DFT code", "energy_above_hull_meV_per_atom": 19, "magnetic_order": "none"}, "notes_on_the_results": {"notes": ["Aligned by the mean electrostatic potential, HSE06's valence-band top lies 0.67 eV below r²SCAN's, and its conduction-band bottom 0.64 eV above r²SCAN's, whose gap is 3.66 eV with the supercell's settings. These values leave out spin–orbit coupling, which hardly changes the ground state's gap. Unless it is said below, a deep level stays put while those edges move, so its depth changes by that edge's shift.", "The formation energies and levels are from single points in our DFT code with r²SCAN, at the same k-point, on the structures that VASP relaxed: the perfect cell's and the defect's at charges of +2 and 0, and also as the trapped hole distorts it. The elements' energies are our DFT code's too, as the chemical potentials are. The structures, the spins, the orbitals that decide which states count and the relaxation that follows a capture are VASP's. So are r²SCAN's own gap and band edges above, and the energy by which the perfect crystal traps a carrier, which therefore compares only roughly with the energies here.", "The level (+2/0) takes more than one electron at once (negative U), and there the charge +1 lies 0.18 eV higher with its hole self-trapped (and its self-interaction taken out).", "At a charge of 0, it has 4 O at 2.01 Å, where Ti had 4 O at 1.85 Å. At a charge of +2, it has 7 O at 1.98 to 2.35 Å, where Ti had 4 O at 1.85 Å, and lies 0.3 Å off the site, and one O atom has moved 1.1 Å off its site, and two O have formed a bond of 1.49 Å.", "These energies put the crystal 19 meV per atom above its competing phases of other formulas, which is within the functional's error, so it is taken as level with them, which narrows the chemical potentials' range or fixes them.", "The following capture's numbers are only for information, and aren't settled, since one of its two states is never stable. At a charge of +1 the defect can capture an electron from the conduction-band bottom, which frees 4.62 eV. The atoms then move, by 3.5 amu^½ Å in mass-weighted distance, and give 1.22 eV to phonons, so the emission peaks at 3.40 eV. Of that relaxation, 0.26 eV is the correction for the cell's size, mostly for the ions' polarisation beyond it. The motion and its forces are only those within the cell. By the forces that set off that motion, the phonons' mean energy is 53 meV, and so the Huang–Rhys factor is 23. That makes the band 0.60 eV wide at half its height in the cold, and 0.68 eV at 300 K. The two states' parabolas cross 2.4 eV up, which is the classical barrier to capture without light. Any error in HSE06's gap passes into these energies. This capture is at the level (+1/0), 0.35 eV above the valence-band top and 4.62 eV below the conduction-band bottom. That isn't among the levels above, since the state at a charge of +1 misses being stable by 0.18 eV where it comes nearest. In that state the hole traps itself. It is shared by two O, which close from 2.55 to 2.28 Å and hold 37% and 33% of its orbital.", "With the Fermi level at the valence-band top, the formation energy is −0.16 eV at a charge of +1. By these runs that charge is never stable.", "O₂ is taken as no richer than at 1000 K and 1 bar, and all else is at 0 K. With the Fermi level near enough to the valence-band top its energy is below zero, so it would form until it had pushed the Fermi level back.", "The level (+2/0) lies inside r²SCAN's own valence band, and would leave the gap if it moved with that edge to HSE06's. By this method, the last hole at a charge of +2 is bound hardly more deeply, if at all, than one that traps itself in the perfect crystal, which gains 0.51 eV with its self-interaction avoided. So it may belong or pass to the host, and that charge may not be stable. An electron that might trap itself beside it wasn't sought. This Hf has no valence electron left to give once the defect's charge is 0, so at +2 the further holes are on the host's atoms. Only the nearest neighbours are listed, so longer bonds may be left out. In such a compound of Ti, HSE06's gap may be too wide as well as too narrow, and the levels' depths err with it. The edges' error also passes into the formation energies of charged states, and of those with a shallow or localised carrier.", "With two or more holes, this defect may have a lower structure than the search found, since the atoms around it can then bond or move in more ways than were tried. So the values that this is likeliest to change aren't given, and the others are for the structures that were found."]}, "run_times": {"this_property": ["Our DFT code, r²SCAN single point (12 atoms, 75 k-points): 7 s on 4 vCPUs (Intel Xeon).", "Our DFT code, HSE06 single point with band energies (12 atoms, 4×4×4 k-mesh, bands at 3 k-points): 39 s on 16 vCPUs (AMD EPYC).", "Our DFT code, r²SCAN single point with band energies (12 atoms, 147 k-points, bands at 4 k-points): 9 s on 4 vCPUs (AMD EPYC).", "Our DFT code, r²SCAN DFPT Γ-point phonons, permittivity and Born charges with their ground state (12 atoms, 75 k-points, further k-points of its own for the field's response): 19 s on 16 vCPUs (AMD EPYC).", "pydefect, finite-size charge corrections, 18 runs: 3 to 11 s each on 4 vCPUs, summing to 81 s.", "Our DFT code, r²SCAN single point, 4 runs (96 atoms, 1 k-point): from 32 s to 75 s on 4 vCPUs (Intel Xeon), summing to 4.1 min.", "Our DFT code, r²SCAN single point with band energies (12 atoms, 147 k-points, bands at 18 k-points): 8 s on 4 vCPUs (Intel Xeon).", "Its runs, timed or not, include those on the perfect crystal, and any on an element, but not those behind its hull of competing phases."]}}